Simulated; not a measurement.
{"formula": "FrBrCl2", "space_group": "R-3m", "property": "electric field gradients and quadrupole couplings", "method": {"name": "r²SCAN+rVV10", "program": "dft", "known_error": "In our tests on 74 crystals, 83 quadrupole couplings of various elements lay typically 10% from the measured ones, and within 25% four times in five, though small ones can be far off."}, "notes": ["The gradients are for atoms at rest. Vzz is the tensor's principal value of largest size. A coupling is the size of eQVzz/h, for the isotope's tabulated quadrupole moment Q (Stone, IAEA, INDC(NDS)-0833, 2021).", "We haven't compared a gradient at Fr with measurement, so the known error doesn't cover it.", "The values leave out spin–orbit coupling.", "The remaining notes are on the crystal's structure and ground state.", "Nearly all the compounds of Fr from which the hull is built are copies of like elements' compounds, so a missing competing phase is likelier than usual.", "The gap of a halide in r²SCAN+rVV10 is typically 25 to 35% too narrow, by our tests."], "structure": {"cell": {"a": 6.23, "c": 11.828}, "sites": [["Fr", "3a", 0, 0, 0], ["Br", "3b", 0, 0, 0.5], ["Cl", "6c", 0, 0, 0.2965]], "relaxed_in": "r²SCAN+rVV10", "starting_structure": "a guess, made by putting other elements into another crystal's structure, with its cell estimated from like compounds, by learned potentials and a fit to DFT's volumes"}, "values": {"sites": {"Fr": {"Vzz_1e21_V_per_m2": 11.5, "asymmetry": 0.0}, "Br": {"Vzz_1e21_V_per_m2": 119, "asymmetry": 0.0, "isotope": "79Br", "quadrupole_coupling_size_MHz": 891, "highest_NQR_line_MHz": 445}, "Cl": {"Vzz_1e21_V_per_m2": 25.5, "asymmetry": 0.0, "Vzz_axis": "along c (towards a neighbouring Br)", "isotope": "35Cl", "quadrupole_coupling_size_MHz": 50.4, "highest_NQR_line_MHz": 25.2}}}, "ground_state": {"method": "r²SCAN+rVV10", "program": "dft", "energy_above_hull_meV_per_atom": 0, "magnetic_order": "none"}, "notes_on_the_results": {"notes": ["By Löwdin's projections, Cl's p orbital along the axis of Vzz holds 1.51 electrons, and the two across it 1.97 each on average. These counts move charge from anions to cations, so they compare only between sites with like neighbours, and to about 0.03 electron. In our tests such counts followed large changes of a gradient, but not always those of about 10%."]}, "run_times": {"this_property": ["r²SCAN+rVV10 single point with electric field gradients (4 atoms, 7×7×7 k-mesh): 7 s on 4 vCPUs (AMD EPYC).", "r²SCAN+rVV10 single point (4 atoms, 7×7×7 k-mesh): 7 s on 4 vCPUs (AMD EPYC).", "Together these used 56 vCPU-seconds."]}}